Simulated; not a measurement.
{"material": "Ta(110) on RuSi(110) (caesium chloride structure)", "family": "metal films on ceramics with which they would react", "design": {"metal": "Ta(110)", "substrate": "RuSi(110)"}, "interface": "Ta(110) on RuSi(110) (caesium chloride structure)", "metal_structure": "bcc", "model": "A clean film on a clean face, at 0 K. It is strained to a common cell with at least six of its atoms to a layer, and never to a smaller one or a multiple of that, even where the two lattices match, so it usually meets the face at many different sites. The work of adhesion is the work to part them, or twice the metal's surface energy if that is less. The contact angle follows from it by the Young–Dupré equation.", "method": "r²SCAN+rVV10 with PAW at 450 eV, in the DFT code. The learned potential PET-MAD searched for the face's reconstruction and the film's placing, and DFT relaxed the lowest that it found, with the ceramic's lower half held and the film's outer layers rigid. There is no dipole correction. Each material's crystal and surface energy, and an insulator's band edges, were calculated once beforehand, and aren't among this design's timed runs.", "check_against_measurements": {"summary": "This method failed its check. On 45 pairs that would react, changes in the work of adhesion were 1.3 J/m² from those of liquid drops, mostly read at second hand, where 0.45 was allowed and predicting none gives 0.94. Under half of the large changes had the right sign. The drops' works were divided by 0.78, for temperature. A real drop lies on the products of its reaction, while this film lies on the unreacted crystal. The angle was not scored, and the height and any barrier are unchecked.", "properties": {}}, "work_of_adhesion_J_per_m2": 4.58, "work_to_part_J_per_m2": 4.58, "work_to_part_before_sides_relax_J_per_m2": 4.95, "work_to_part_by_PET_MAD_J_per_m2": 4.08, "given_back_as_sides_relax_J_per_m2": {"film": 0.13, "ceramic": 0.24}, "contact_angle_degrees": 53, "metal_surface_energy_J_per_m2": 2.86, "ceramic_surface_energy_mean_of_both_faces_J_per_m2": 2.08, "first_layer_above_highest_ceramic_atom_angstrom": 2.05, "first_layer_to_nearest_ceramic_atom": {"Ta–Si": {"least_angstrom": 2.47, "mean_angstrom": 2.69, "film_atoms": 9, "film_atoms_near_the_least": 7, "near_means_within_angstrom": 0.35}, "Ta–Ru": {"least_angstrom": 2.59, "mean_angstrom": 2.81, "film_atoms": 9, "film_atoms_near_the_least": 8, "near_means_within_angstrom": 0.35}}, "in_the_top_angstrom_of_a_cell_of_the_bare_face": "1 Si and 1 Ru", "area_angstrom2": 71.8, "film_principal_strains": [0.019, 0.019], "angle_as_laid_between_film_shortest_in_plane_bond_and_face_shortest_repeat_degrees": 38.9, "k_mesh": [3, 3, 1], "crystals": ["RuSi is indexed in Pm-3m, with a = 2.908 Å, as DFT relaxed it. It started from the Materials Project's entry mp-381, which PET-MAD relaxed first."], "structure_relaxed_by_PET_MAD": {"cell_angstrom": [[-8.225, 2.908, 0.0], [0.0, -8.724, 0.0], [0.0, 0.0, 26.512]], "elements": ["Si", "Si", "Si", "Si", "Si", "Si", "Ru", "Ru", "Ru", "Ru", "Ru", "Ru", "Si", "Si", "Si", "Si", "Si", "Si", "Ru", "Ru", "Ru", "Ru", "Ru", "Ru", "Si", "Si", "Si", "Si", "Si", "Si", "Ru", "Ru", "Ru", "Ru", "Ru", "Ru", "Si", "Si", "Si", "Si", "Si", "Si", "Ru", "Ru", "Ru", "Ru", "Ru", "Ru", "Ta", "Ta", "Ta", "Ta", "Ta", "Ta", "Ta", "Ta", "Ta", "Ta", "Ta", "Ta", "Ta", "Ta", "Ta", "Ta", "Ta", "Ta", "Ta", "Ta", "Ta", "Ta", "Ta", "Ta", "Ta", "Ta", "Ta", "Ta", "Ta", "Ta", "Ta", "Ta", "Ta", "Ta", "Ta", "Ta"], "positions_angstrom": [[-2.054, -4.359, 5.5], [-6.166, -4.359, 5.5], [-2.054, -1.45, 5.5], [-6.166, -1.45, 5.5], [-2.054, -7.267, 5.5], [-6.166, 1.458, 5.5], [-8.225, -2.909, 5.63], [-4.112, -5.818, 5.63], [-8.225, -0.001, 5.63], [-4.112, -2.909, 5.63], [-8.225, 2.907, 5.63], [-4.112, -0.001, 5.63], [0.0, -4.362, 7.602], [-4.113, -4.362, 7.602], [0.0, -1.454, 7.602], [-4.113, -1.454, 7.602], [0.0, -7.27, 7.602], [-4.113, 1.454, 7.602], [-2.056, -5.816, 7.602], [-6.169, -5.816, 7.602], [-2.056, -2.908, 7.602], [-6.169, -2.908, 7.602], [-2.056, 0.0, 7.602], [-6.169, -0.0, 7.602], [-2.071, -4.326, 9.611], [-6.166, -4.418, 9.657], [-2.059, -1.396, 9.652], [-6.158, -1.488, 9.611], [-2.093, -7.252, 9.687], [-6.134, 1.44, 9.688], [-0.06, -5.828, 9.599], [-4.117, -5.805, 9.654], [0.059, -2.886, 9.598], [-4.116, -2.908, 9.716], [-0.0, 0.006, 9.676], [-4.108, -0.01, 9.65], [-8.228, -1.45, 11.454], [-4.206, -4.244, 11.862], [-8.102, 1.397, 11.727], [-4.022, -1.555, 11.851], [-8.358, -4.301, 11.732], [-4.113, -7.265, 11.951], [-2.125, -5.637, 11.701], [-6.147, -5.907, 11.736], [-1.924, -2.796, 11.646], [-6.312, -3.018, 11.654], [-2.084, 0.093, 11.728], [-6.103, -0.174, 11.699], [-11.987, 2.756, 14.101], [-9.242, 1.774, 14.069], [-14.656, 3.871, 14.015], [-13.7, 0.537, 14.041], [-10.965, -0.535, 14.041], [-8.221, -1.453, 13.932], [-12.689, -2.746, 14.104], [-10.019, -3.863, 14.017], [-7.201, -4.666, 14.074], [-12.338, 4.364, 16.374], [-9.588, 3.399, 16.363], [-6.86, 2.425, 16.363], [-14.176, 2.137, 16.344], [-11.422, 1.134, 16.343], [-8.698, 0.158, 16.304], [-13.254, -1.128, 16.346], [-10.5, -2.127, 16.346], [-7.753, -3.056, 16.306], [-11.882, 2.752, 18.682], [-9.14, 1.782, 18.682], [-14.624, 3.721, 18.682], [-13.71, 0.49, 18.682], [-10.968, -0.48, 18.682], [-8.226, -1.449, 18.682], [-12.796, -2.742, 18.682], [-10.054, -3.711, 18.682], [-7.312, -4.68, 18.682], [-12.339, 4.367, 21.012], [-9.597, 3.398, 21.012], [-6.855, 2.428, 21.012], [-14.167, 2.105, 21.012], [-11.425, 1.136, 21.012], [-8.683, 0.167, 21.012], [-13.253, -1.126, 21.012], [-10.511, -2.095, 21.012], [-7.769, -3.065, 21.012]]}, "structure_relaxed_by_DFT": {"cell_angstrom": [[-8.225, 2.908, 0.0], [0.0, -8.724, 0.0], [0.0, 0.0, 26.512]], "elements": ["Si", "Si", "Si", "Si", "Si", "Si", "Ru", "Ru", "Ru", "Ru", "Ru", "Ru", "Si", "Si", "Si", "Si", "Si", "Si", "Ru", "Ru", "Ru", "Ru", "Ru", "Ru", "Si", "Si", "Si", "Si", "Si", "Si", "Ru", "Ru", "Ru", "Ru", "Ru", "Ru", "Si", "Si", "Si", "Si", "Si", "Si", "Ru", "Ru", "Ru", "Ru", "Ru", "Ru", "Ta", "Ta", "Ta", "Ta", "Ta", "Ta", "Ta", "Ta", "Ta", "Ta", "Ta", "Ta", "Ta", "Ta", "Ta", "Ta", "Ta", "Ta", "Ta", "Ta", "Ta", "Ta", "Ta", "Ta", "Ta", "Ta", "Ta", "Ta", "Ta", "Ta", "Ta", "Ta", "Ta", "Ta", "Ta", "Ta"], "positions_angstrom": [[-2.054, -4.359, 5.5], [-6.166, -4.359, 5.5], [-2.054, -1.45, 5.5], [-6.166, -1.45, 5.5], [-2.054, -7.267, 5.5], [-6.166, 1.458, 5.5], [-8.225, -2.909, 5.63], [-4.112, -5.818, 5.63], [-8.225, -0.001, 5.63], [-4.112, -2.909, 5.63], [-8.225, 2.907, 5.63], [-4.112, -0.001, 5.63], [0.0, -4.362, 7.602], [-4.113, -4.362, 7.602], [0.0, -1.454, 7.602], [-4.113, -1.454, 7.602], [0.0, -7.27, 7.602], [-4.113, 1.454, 7.602], [-2.056, -5.816, 7.602], [-6.169, -5.816, 7.602], [-2.056, -2.908, 7.602], [-6.169, -2.908, 7.602], [-2.056, 0.0, 7.602], [-6.169, 0.0, 7.602], [-2.076, -4.334, 9.608], [-6.165, -4.42, 9.645], [-2.06, -1.395, 9.644], [-6.15, -1.483, 9.61], [-2.096, -7.244, 9.671], [-6.129, 1.429, 9.672], [-0.061, -5.838, 9.611], [-4.119, -5.809, 9.626], [0.06, -2.884, 9.61], [-4.111, -2.908, 9.709], [0.0, 0.002, 9.685], [-4.105, -0.008, 9.629], [-8.222, -1.455, 11.453], [-4.204, -4.283, 11.852], [-8.103, 1.402, 11.732], [-4.024, -1.539, 11.855], [-8.346, -4.302, 11.732], [-4.113, -7.271, 11.986], [-2.134, -5.65, 11.694], [-6.114, -5.91, 11.707], [-1.95, -2.814, 11.633], [-6.265, -3.003, 11.639], [-2.105, 0.096, 11.71], [-6.094, -0.163, 11.693], [-12.005, 2.756, 14.112], [-9.253, 1.754, 14.054], [-14.683, 3.872, 13.998], [-13.721, 0.541, 14.031], [-10.959, -0.542, 14.03], [-8.229, -1.453, 13.922], [-12.675, -2.758, 14.11], [-9.997, -3.873, 13.998], [-7.204, -4.667, 14.053], [-12.339, 4.361, 16.354], [-9.598, 3.386, 16.33], [-6.854, 2.426, 16.331], [-14.185, 2.128, 16.308], [-11.424, 1.123, 16.331], [-8.694, 0.161, 16.277], [-13.254, -1.126, 16.33], [-10.492, -2.131, 16.307], [-7.758, -3.072, 16.277], [-11.88, 2.745, 18.582], [-9.138, 1.775, 18.582], [-14.622, 3.714, 18.582], [-13.708, 0.483, 18.582], [-10.966, -0.486, 18.582], [-8.224, -1.456, 18.582], [-12.794, -2.748, 18.582], [-10.052, -3.718, 18.582], [-7.31, -4.687, 18.582], [-12.337, 4.36, 20.912], [-9.595, 3.391, 20.912], [-6.853, 2.422, 20.912], [-14.165, 2.098, 20.912], [-11.423, 1.129, 20.912], [-8.681, 0.16, 20.912], [-13.251, -1.133, 20.912], [-10.509, -2.102, 20.912], [-7.767, -3.072, 20.912]]}, "notes_on_the_results": {"warnings": ["The ceramic's top, from which the height is taken, is at its highest Si, and 0.23 Å above the bare face's. Of the atoms in its outer 1 Å, 2 of 6 Si have risen by 0.10 to 0.23 Å and 1 of 6 Si has sunk by 0.30 Å. The rest have kept their heights within 0.1 Å.", "The ceramic itself would cleave for less than the work of adhesion, at 4.16 J/m².", "By PET-MAD's energies of known phases, these two would react, by 0.24 eV an atom. This is their contact before any new phase has grown."]}, "run_times": ["search of a film's placings with PET-MAD (84 atoms): 35 s on 16 vCPUs (Intel Xeon).", "r²SCAN+rVV10 relaxation of a slab, 5 runs (36 to 84 atoms): 69 to 397 s each on 16 vCPUs (Intel Xeon)."]}